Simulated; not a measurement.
{"formula": "FeTiO3", "space_group": "R-3", "property": "how the gap and the moments change with volume and pressure", "method": {"name": "a calculation under pressure, starting from the crystal as relaxed in LAK", "program": "VASP 6.6.1", "run_in": "LAK", "as_run": ["VASP calculated the response to pressure, in LAK."], "in_general": "The crystal is held at 2% less and more volume, or 1% if its gap is narrow, with its shape and atoms relaxed, in the ground state's own method and magnetic order. The gap is that method's own, and not a hybrid's. No slope counts where the two sides differ widely, as when another band edge or spin state takes over. Our DFT code or VASP gives each cell's forces, stress, moments and levels. Our DFT code relaxes the atoms, and our own scripts do so for VASP, whose stress they correct for its cutoff. They also choose the cells and take differences."}, "values": {"gap's_slope_with_the_logarithm_of_the_volume_in_eV": 0.83, "gap's_slope_with_pressure_in_meV_per_GPa": -4.3, "least_direct_gap's_slope_with_the_logarithm_of_the_volume_in_eV": 0.11, "growth_of_the_moments_for_1%_more_volume_in_%": -0.24, "bulk_modulus_under_hydrostatic_pressure_in_GPa": 195}, "structure": {"cell": {"a": 5.134, "c": 13.846}, "sites": [["Fe", "6c", 0, 0, 0.1482], ["Ti", "6c", 0, 0, 0.3505], ["O", "18f", 0.0136, 0.3637, 0.9199]], "relaxed_in": "LAK", "starting_structure": "a measured one from the Crystallography Open Database"}, "notes_on_the_results": {"notes": ["VASP calculated the response to pressure, in LAK.", "Under pressure: with 1% less and more volume (steps of 0.01 in ln V), and the shape and atoms relaxed, in the same magnetic order, the pressure changes by +1.99 and −1.90 GPa, which is a bulk modulus of 195 GPa. Each 1% of volume changes a by 0.27% and c by 0.46%.", "The LAK gap changes by −8 meV when squeezed and by +9 meV when stretched, so dE/d ln V is 0.83 eV and dE/dP is −4.3 meV per GPa.", "The least direct gap changes by −1 meV when squeezed and by +2 meV when stretched, so its dE/d ln V is 0.11 eV and its dE/dP is −0.6 meV per GPa.", "The integral of the spin density's size, which is 0.86 μB per atom, changes by +0.22% when squeezed and by −0.25% when stretched, so d ln m/d ln V is −0.24. The net moment doesn't change."]}, "run_times": {"this_calculation": ["The learned potential PET-OMat, finite-difference Hessian to precondition DFT's relaxation, 5 runs (10 atoms): 10 to 11 s each on 4 vCPUs (Intel Xeon), summing to 52 s.", "VASP, LAK relaxation in a fixed cell, 5 runs (10 atoms, 432 k-points, spin-polarised): from 12 min (3 steps) to 22 min (4 steps) on 16 vCPUs, summing to 74 min.", "VASP, LAK single point with band energies, 3 runs (10 atoms, 432 k-points, bands at 249 k-points, spin-polarised): 20 to 22 min each on 16 vCPUs, summing to 64 min.", "Together these used 37 vCPU-hours."]}}